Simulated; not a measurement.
{"formula": "LiTlHPO3", "space_group": "C2", "property": "point defect", "of": {"defect": "P vacancy"}, "method": {"name": "r²SCAN+rVV10 supercell at one k-point, searched from several starting structures in PBEsol, corrected for its size, and set against HSE06's band edges", "program": "VASP 6.6.1, with our DFT code for the band edges and the permittivity, and pydefect 0.10.1 for the correction", "known_error": "This sort of defect wasn't checked systematically, but donors' levels deeper than 0.1 eV were 0.4 eV from measured ones on average, and anion vacancies' 0.6 eV, and localised holes were up to 0.8 eV too deep; formation energies were 0.5 eV off for Schottky and Frenkel pairs, nearly all in halides, and a like calculation of neutral oxygen vacancies was 0.8 eV off."}, "notes": ["Charges from +3 to −3 were calculated, in a supercell of 84 atoms whose images lie 10.6 Å apart. There, at one mean-value k-point, away from Γ, VASP relaxed 57 defect structures with PBEsol, and then, with r²SCAN+rVV10, the best at each charge that the defect held. A relaxation stops, often at its first step in the second functional, once it is predicted to gain under 4 meV more in the first or 8 meV in the second, and that gain is counted. One that runs out of steps may have up to 50 meV left. The size correction (after Kumagai and Oba) uses a static permittivity of 9.6 to 13.7 by axis.", "The remaining notes are on the crystal's structure and ground state.", "The gap in r²SCAN+rVV10 is typically 20 to 30% too narrow, by our tests.", "With spin–orbit coupling a gap in r²SCAN+rVV10 is usually too narrow, so it needn't be nearer the real one than the gap without."], "caution": "Some of these results are doubtful; see the notes after them.", "structure": {"cell": {"a": 14.194, "b": 5.006, "c": 5.317, "beta": 90.73}, "sites": [["Li", "4c", 0.2483, 0, 0.1843], ["Tl", "4c", 0.0891, 0.0319, 0.7497], ["H", "4c", 0.0568, 0.6013, 0.2177], ["P", "4c", 0.1429, 0.4919, 0.3083], ["O", "4c", 0.1362, 0.1904, 0.268], ["O", "4c", 0.1494, 0.5633, 0.5871], ["O", "4c", 0.2202, 0.6218, 0.1512]], "relaxed_in": "r²SCAN+rVV10", "starting_structure": "a measured one from the Crystallography Open Database"}, "values": {"host_band_gap_eV": 5.14, "stable_charges": null, "transition_levels": [{"charges": "+1/0", "above_valence_band_eV": 0.87, "below_conduction_band_eV": 4.26}, {"charges": "0/-1", "above_valence_band_eV": 2.07, "below_conduction_band_eV": 3.07}, {"charges": "-1/-2", "above_valence_band_eV": null, "below_conduction_band_eV": null}, {"charges": "-2/-3", "above_valence_band_eV": 3.42, "below_conduction_band_eV": 1.72, "kind": "hole localised at the defect"}], "formation_energy_with_fermi_level_at_valence_band_top_eV": {"+1": 6.83, "0": 7.7, "-1": 9.77, "-2": 12.38, "-3": 15.79}, "formation_energy_with_fermi_level_in_mid_gap_eV": 7.2, "growth_for_these_energies": {"chemical_potentials_from_elements_at_0_K_eV": {"P": -0.06}, "in_equilibrium_with": ["solid PH₃ from our own calculations", "solid Tl₃PO₄ from the Materials Project", "solid TlH₂PO₄ from the Materials Project", "solid TlP₂ (structure by analogy)"]}, "unpaired_electrons": {"+1": 2, "0": 1, "-1": 0, "-2": 1, "-3": 0}, "capture_of_a_carrier": {"charge_before": 0, "captures": "electron", "zero_phonon_line_eV": 3.07, "relaxation_energy_eV": 1.83, "mean_phonon_energy_meV": null, "huang_rhys_factor": null, "classical_barrier_to_nonradiative_capture_eV": null, "emission_peak_if_radiative_eV": 1.24, "emission_width_at_300_K_eV": 0.93}}, "ground_state": {"method": "r²SCAN+rVV10", "program": "our DFT code", "energy_above_hull_meV_per_atom": 1, "magnetic_order": "none"}, "notes_on_the_results": {"notes": ["Aligned by the mean electrostatic potential, HSE06's valence-band top lies 0.41 eV below r²SCAN+rVV10's, and its conduction-band bottom 0.25 eV above r²SCAN+rVV10's, whose gap is 4.47 eV with the supercell's settings. These values leave out spin–orbit coupling, which narrows the ground state's gap by 0.39 eV. Unless it is said below, a deep level stays put while those edges move, so its depth changes by that edge's shift.", "The level (−1/−2) isn't settled, since if the localised hole comes out too deep, it comes out too near the valence band. The crossing (−1/−3) doesn't depend on that, and lies 3.01 eV above the valence-band top. At the level (−2/−3) the hole is localised on and around one Tl (one with 2 O and 1 Tl neighbours). Its energy is taken from the orbital that it empties, in the distorted cell with that orbital filled, since r²SCAN would spread it out, and moves with the valence-band top from r²SCAN to HSE06. In our tests holes that spread this far over their neighbours came out 0.2 to 0.3 eV too deep in a cell of the usual size.", "At a charge of −3, one H atom nearby moves 2.0 Å, into the empty site, and then has 1 O at 1.06 Å. At a charge of −1, one H atom nearby moves 2.3 Å, into the empty site, and then has 1 O at 0.98 Å. At a charge of 0, with one unpaired electron and 97% of the atoms' spin on two O, one H atom nearby moves 2.1 Å, into the empty site, and then has 1 O at 0.98 Å, and 4 atoms have between them formed 1 H–O bond of 0.98 Å and 1 O–O bond of 1.34 Å. At a charge of +1, with two unpaired electrons and 85% of the atoms' spin on two O, one H atom nearby moves 1.8 Å, into the empty site, and then has 1 O at 0.97 Å, and 4 atoms have between them formed 1 H–O bond of 0.97 Å and 1 O–O bond of 1.25 Å. At a charge of −2 the defect has the localised hole. 32% of its orbital is on one Tl, with 49% in all on two O and 7% on another Tl, up to 4.5 Å away. The first Tl's 2 bonds to O, of 2.33 to 2.38 Å, shorten by 0.18 Å, and its bond to Tl, of 3.27 Å, lengthens by 0.13 Å. The Tl moves 0.31 Å relative to those neighbours.", "By these energies the crystal can't form from H₂ and O₂ at 1000 K and 1 bar (−0.71 eV for H and −1.10 eV for O), so the growth that needs the least of those gases is taken, whether or not it is the best.", "At a charge of 0 the defect can capture an electron from the conduction-band bottom, which frees 3.07 eV. The atoms then rearrange, by 39.2 amu^½ Å in mass-weighted distance, and give 1.83 eV to phonons, so the emission peaks at 1.24 eV. Of that relaxation, 0.43 eV is the correction for the cell's size, mostly for the ions' polarisation beyond it. The motion and its forces are only those within the cell. An atom moves by 1.5 Å or more, so that distance is too long if a like site lies nearer. By the forces that set off that motion, the phonons' mean energy is 78 meV, and so the Huang–Rhys factor is 24. That makes the band 0.89 eV wide at half its height in the cold, and 0.93 eV at 300 K. The two states' parabolas cross 0.21 eV up, which is the classical barrier to capture without light. Any error in HSE06's gap passes into these energies. One pair of parabolas doesn't describe so long a move, so the phonons' energy, the Huang–Rhys factor and the barrier can't be trusted. The electron is taken from its band's edge, though by this method it first traps itself in this crystal, by 0.86 eV, which would lower the zero-phonon line by as much. In our tests in GaN, this method's emission peaks were 0.15 to 0.9 eV too low.", "At a charge of +1 and −3 at least one starting structure didn't settle, or rearranged the whole cell, and is left out. At the higher charges, the vacancy's holes can bond the anions around it in many ways. So further starting structures brought those anions together, or moved one towards the empty site. The most promising new structures, if any, were also relaxed in r²SCAN+rVV10, and count where it finds them clearly lower. A still lower one isn't ruled out.", "These further numbers aren't settled. A state at a charge of +3 isn't counted, since this method can't put a further, loosely held hole on the same footing as the trapped first one. If it is counted, then by r²SCAN+rVV10's own states, at +3, +2, +1, 0, −1, −2 and −3, without the trapped one, (+3/+1) lies 0.79 eV above the valence-band top.", "A separate search, for the crystal's doping limits, found this defect lower, with a formation energy at the valence-band top of 5.37 eV at a charge of +4, 5.26 eV at +3 and 6.20 eV at +2. So which charges are stable isn't settled, nor is any level or energy that this undercuts. By this method a hole also traps itself in the perfect crystal, by 0.78 eV, so no more than the rest of its depth binds it to the defect.", "These numbers aren't settled, and are only for information. The charges that came out stable are +1, 0, −1, −2 and −3. Counted from the valence-band top, the runs put the level (−1/−2) at 2.60 eV.", "The size correction reaches 1.9 eV, so the energy at a charge of −3 is less sure. By this method, the last hole at a charge of +1 is bound hardly more deeply, if at all, than one that traps itself in the perfect crystal, which gains 0.78 eV with its self-interaction avoided. So it may belong or pass to the host, and that charge may not be stable. Each charge's spin was chosen at a k-point that splits degenerate levels, and in PBEsol unless another came close there, so a higher one may be the true one. Only the nearest neighbours are listed, so longer bonds may be left out. In such a compound of Tl, HSE06's gap may be too wide as well as too narrow, and the levels' depths err with it. The edges' error also passes into the formation energies of charged states, and of those with a shallow or localised carrier."]}, "run_times": {"this_property": ["Our DFT code, r²SCAN single point, 2 runs (14 atoms): 11 s (60 k-points) and 19 s (192 k-points) on 4 vCPUs (AMD EPYC).", "Our DFT code, r²SCAN single point with band energies, 2 runs (14 atoms, 60 k-points): 8 s (bands at 68 k-points) and 11 s (bands at 110 k-points) on 16 vCPUs (AMD EPYC).", "Our DFT code, HSE06 single point with band energies (14 atoms, 36 k-points, bands at 7 k-points): 58 s on 16 vCPUs (Intel Xeon).", "Our DFT code, r²SCAN single point with band energies (14 atoms, 100 k-points, bands at 4 k-points): 15 s on 4 vCPUs (Intel Xeon).", "Our DFT code, r²SCAN DFPT Γ-point phonons, permittivity and Born charges with their ground state (14 atoms, 60 k-points, further k-points of its own for the field's response): 39 s on 16 vCPUs (Intel Xeon).", "pydefect, finite-size charge corrections, 82 runs: 1 to 5 s each on 4 vCPUs, summing to 3.9 min.", "Its runs, timed or not, include those on the perfect crystal, and any on an element, but not those behind its hull of competing phases."]}}